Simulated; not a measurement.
{"formula": "WFePd6", "space_group": "P4/mmm", "property": "altermagnetism and spin splitting", "method": {"name": "r²SCAN", "program": "dft", "known_error": "Its classing of a given order agreed with a second analysis for all 137 antiferromagnets in our tests, so it is as sure as the calculated order and structure."}, "notes": ["In the calculated order, spins are opposed in half of the Fe–Fe pairs at 3.88 Å and in all at 5.49 Å. The real crystal's pattern can be another.", "The values leave out spin–orbit coupling.", "The remaining notes are on the crystal's structure and ground state.", "r²SCAN puts the magnetic metals Cr, Fe and Co too low in energy beside many of their compounds, so one that has been made can seem unstable, most of all where that element is among its competing phases.", "r²SCAN can give a metal moments that are too large, or that the real one lacks, and can choose the wrong order."], "caution": "The crystal's structure or ground state is in some doubt; see the notes after the results.", "values": {"is_altermagnet": false, "largest_spin_moment_within_a_sphere_μB": 3.48}, "structure": {"cell": {"a": 3.884, "c": 7.778}, "sites": [["W", "1a", 0, 0, 0], ["Fe", "1b", 0, 0, 0.5], ["Pd", "1c", 0.5, 0.5, 0], ["Pd", "1d", 0.5, 0.5, 0.5], ["Pd", "4i", 0, 0.5, 0.2454]], "relaxed_in": "r²SCAN", "starting_structure": "a calculated one from the Alexandria database"}, "ground_state": {"method": "r²SCAN", "program": "dft", "energy_above_hull_meV_per_atom": 59, "magnetic_order": "antiferromagnetic"}, "notes_on_the_results": {"notes": ["It isn't an altermagnet, since a translation takes one spin's atoms to the other's, which makes the two spins' bands the same at every k-point. None of the orders that were searched is one.", "The remaining notes are on the crystal's structure and ground state.", "In its magnetic order, a distortion strains the crystal by up to 0.6%, which is averaged out in the structure that is given."]}}